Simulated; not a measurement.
{"material": "amorphous SiO₂/largely crystalline HfO₂ with an oxide layer of 50% Gd and 50% P", "family": "dipole layers between amorphous silica and largely crystalline hafnia", "design": {"dopant": "P", "codopant": "Gd", "share": 50}, "added_cations_1e14_per_cm2": {"Gd": 3.63, "P": 3.63}, "method": "Learned potentials made this structure. NEP89 quenched the two films, and PET-MAD relaxed them, and then, with every mass set to 25 u, melted the middle of the stack at 5000 K, held it at 3200 K for 4.5 ps, cooled it to 1400 K in 9 ps and then to 100 K, and relaxed it. r²SCAN in VASP at 420 eV (PAW, Γ point, dipole correction) then relaxed it for up to 12 steps, towards 0.12 eV/Å. Atoms tagged 0 stayed where the potentials put them, and those tagged 2 moved as one body. A threshold shift is the vacuum step of a blank, which is the same stack with a layer of HfO₂, less this stack's. The learned potential is poor for open 4f shells, so it melted Y in place of Gd, and only the DFT relaxation tells the two apart. There Gd is trivalent, with its 4f electrons held in the core, so their levels are left out of the gap. In trials with P alone, no chain of bonds joined the silica to the hafnia in 3 of 16 cells. The shift of such a cell is that of two separate faces with the oxide between them, and not of a bonded gate stack. Our DFT code has no PAW file of Eu, Gd or Yb with 4f in the core, so VASP calculated these cells. The undoped ones are our DFT code's.", "check_against_measurements": "This method missed its check: for six elements, differences between mean shifts were 0.32 V off, where 0.25 was allowed and predicting no change gives 0.44. That supports a large change's direction, and not its size. The other quantities are unchecked. Measured with Gd alone, in other stacks: about −0.35 V from a cap of unknown dose, though +0.11 V without the gate's silicon overlayer (Caraveo-Frescas et al., Applied Physics Letters, 2012). No measured shift was compared for P.", "limits": "There is no silicon channel, gate metal or fixed charge, and the layer was put at the interface by hand. The potentials have no explicit long-range electrostatics. PET-MAD's energies favour large dipoles more than r²SCAN's do, so it probably exaggerates differences between layers. The slab's free faces can set its gap. The melt's height is fixed by an assumed volume for each oxide, which the added thickness mostly repeats.", "note": "This is one small glass. Its step scatters from glass to glass by 0.6 to 1.2 V, depending on the layer, so only the mean of many is a prediction. A state's shares are of its weight inside VASP's PAW spheres, and another division would give other shares.", "zero_of_the_shifts": "The blank only adds HfO₂ to HfO₂, which should shift nothing, yet its vacuum step lies 0.26 ± 0.05 V from that of the stack with no layer, for an unknown cause. So the zero of these shifts is unsure by about that much, and those from the blank were mostly more negative than the measured ones.", "threshold_shift_of_all_cells_V": {"mean": -0.364, "standard_error": 0.089, "cells": 127, "mean_from_the_stack_with_no_layer": -0.092}, "r2SCAN": {"vacuum_step_hafnia_less_silica_eV": -0.977, "slab_gap_eV": 4.47, "highest_filled_state_shares": {"Si": 0.0, "O": 0.94, "Hf": 0.06, "P": 0.0, "Gd": 0.0}, "lowest_empty_state_shares": {"Si": 0.0, "O": 0.13, "Hf": 0.87, "P": 0.0, "Gd": 0.0}, "threshold_shift_V": -0.889, "largest_force_left_eV_per_angstrom": 0.756, "dopants": {"Gd": {"effective_coordination_number": 4.56, "oxygen_bond_angstrom": 2.253, "share_of_its_oxygens_on_Si": 0.44, "share_of_its_oxygens_on_Hf": 0.39}, "P": {"effective_coordination_number": 3.9, "oxygen_bond_angstrom": 1.532, "share_of_its_oxygens_on_Si": 0.13, "share_of_its_oxygens_on_Hf": 0.47}}, "Si_O_Si_bridges": 42, "oxygens_on_one_Si": 11, "O_O_bonds": 0}, "structure_from_the_learned_potentials": {"cell_angstrom": [10.5, 10.5, 30.0], "elements": "Si O O O O Si O Si O O O O O O O O Si O O O O Si Si O Si Si Si Si O O O O O O O O O Si O O O Si Si O O O Si O Si Si Si Si O O Si O O O O O O O Si Si O O Si Si O Si O O O O O O O Hf O O O O O O Hf Hf Hf Hf Hf Hf Hf O O Hf Hf Hf Hf Hf Hf Hf Hf Hf Hf O O O O O Hf O O O Hf O O Hf O O O O O O O O O O O O O Hf O O Hf O O O O O Hf O O O O O P O P Gd Gd Gd O O O O P O O O O O O P O O O O O Gd", "tags": "000001100110010111111111100010001000000110111110011101001001010011111110221112121112121112222121111112212212211121221112221222122211222211122112111111111111111111111111", "positions_angstrom": [[9.438, 1.567, 7.443], [3.667, 6.087, 7.603], [10.252, 8.343, 5.823], [7.912, 2.169, 7.596], [0.241, 3.894, 8.724], [7.95, 9.681, 14.491], [6.513, 3.037, 13.957], [0.986, 3.529, 7.351], [6.335, 0.138, 7.358], [5.555, 5.952, 14.387], [7.085, 1.055, 11.472], [3.45, 8.221, 9.126], [4.907, 9.695, 5.466], [1.267, 2.339, 10.84], [9.073, 8.654, 8.322], [5.858, 2.435, 16.364], [1.823, 3.151, 12.141], [8.782, 2.213, 12.966], [0.091, 5.04, 11.103], [6.263, 9.265, 10.374], [7.088, 8.329, 14.491], [5.636, 7.568, 14.119], [8.07, 3.532, 13.59], [3.241, 2.341, 12.648], [9.835, 4.777, 9.738], [6.342, 1.71, 7.713], [2.511, 9.424, 8.536], [1.383, 8.343, 6.026], [4.543, 8.332, 15.012], [2.467, 2.821, 7.473], [5.47, 8.047, 7.406], [5.261, 2.635, 6.897], [8.089, 4.832, 12.661], [9.355, 0.16, 6.663], [1.267, 4.969, 6.677], [10.402, 2.577, 6.587], [9.43, 6.233, 9.063], [3.481, 10.419, 5.878], [10.253, 1.352, 8.837], [1.688, 10.399, 9.49], [5.343, 6.818, 9.749], [2.72, 5.62, 6.356], [6.148, 1.726, 14.947], [8.297, 4.292, 10.088], [5.838, 1.434, 9.293], [5.474, 7.714, 12.435], [3.936, 0.894, 12.881], [7.583, 8.795, 6.078], [6.082, 9.27, 6.542], [5.944, 0.398, 10.557], [6.1, 7.704, 10.919], [9.621, 7.722, 9.51], [2.229, 6.995, 5.592], [9.653, 0.62, 10.994], [9.071, 9.065, 6.734], [2.196, 9.582, 5.307], [0.861, 3.28, 13.42], [1.453, 8.596, 7.632], [3.56, 4.339, 5.69], [7.49, 6.791, 10.987], [3.37, 10.364, 7.518], [10.374, 8.009, 10.821], [4.518, 7.212, 8.415], [3.714, 2.834, 6.376], [8.843, 3.853, 14.95], [2.564, 4.635, 11.98], [8.555, 0.862, 12.086], [7.401, 5.113, 11.189], [4.898, 1.082, 14.16], [0.594, 0.923, 10.244], [4.591, 0.443, 11.481], [3.457, 1.497, 5.447], [0.357, 9.742, 22.666], [3.861, 1.968, 22.874], [3.032, 5.792, 16.787], [9.714, 1.963, 16.881], [4.43, 3.368, 18.585], [7.36, 0.496, 24.255], [5.62, 3.468, 21.035], [7.356, 9.741, 22.668], [7.414, 3.143, 18.826], [7.062, 6.141, 20.186], [2.163, 3.168, 21.134], [5.608, 6.902, 24.686], [7.452, 4.234, 20.523], [3.859, 0.494, 24.253], [8.857, 1.782, 18.608], [7.26, 9.92, 20.39], [2.464, 7.029, 19.495], [2.108, 8.333, 23.15], [9.109, 3.086, 23.17], [9.106, 4.46, 24.639], [2.109, 1.646, 24.69], [8.778, 7.17, 19.564], [5.608, 8.332, 23.15], [0.466, 0.515, 20.709], [10.493, 2.825, 15.239], [5.525, 1.591, 18.322], [5.657, 7.239, 19.203], [3.787, 4.093, 20.36], [3.895, 9.79, 20.552], [7.357, 5.752, 24.265], [3.858, 5.753, 24.264], [5.607, 8.58, 21.026], [9.107, 6.901, 24.685], [5.607, 9.707, 24.617], [7.248, 8.464, 18.972], [2.106, 4.46, 24.639], [5.609, 3.084, 23.171], [1.316, 0.06, 11.803], [4.198, 6.03, 20.041], [9.567, 8.099, 17.777], [0.358, 5.752, 24.263], [3.981, 8.432, 18.836], [3.856, 4.492, 22.685], [0.359, 0.496, 24.253], [8.914, 0.592, 20.439], [5.454, 0.576, 20.196], [2.445, 8.284, 21.01], [0.357, 4.494, 22.684], [5.608, 4.46, 24.639], [7.358, 4.494, 22.684], [2.396, 0.538, 20.579], [0.358, 1.97, 22.875], [9.111, 9.705, 24.618], [2.107, 6.902, 24.684], [4.284, 0.362, 17.532], [3.858, 7.216, 22.869], [0.357, 7.215, 22.867], [9.108, 8.331, 23.151], [0.242, 2.22, 19.586], [9.049, 3.207, 21.158], [2.11, 3.084, 23.17], [9.109, 1.644, 24.692], [7.358, 7.215, 22.867], [7.36, 1.97, 22.876], [1.735, 6.041, 14.554], [7.311, 0.53, 18.427], [0.372, 4.034, 20.509], [5.611, 1.645, 24.693], [2.109, 9.707, 24.619], [5.896, 6.312, 17.55], [8.814, 8.447, 21.032], [3.853, 9.741, 22.665], [1.855, 9.471, 12.642], [1.694, 8.07, 17.798], [0.3, 9.985, 14.984], [5.053, 4.692, 16.587], [3.417, 9.146, 16.613], [4.577, 4.471, 12.954], [2.988, 10.181, 13.477], [1.23, 4.134, 16.148], [0.392, 9.966, 18.919], [1.847, 5.142, 19.657], [2.318, 5.1, 15.601], [8.459, 10.028, 13.01], [7.233, 0.525, 15.091], [2.327, 8.157, 12.108], [0.388, 7.547, 19.685], [9.377, 9.458, 15.338], [0.252, 0.9, 14.48], [0.361, 8.516, 18.436], [3.465, 4.21, 14.989], [0.756, 9.043, 13.752], [5.902, 4.604, 11.33], [9.407, 5.246, 19.75], [1.313, 9.794, 16.06], [1.081, 6.334, 12.379]]}, "structure_after_r2SCAN": {"cell_angstrom": [10.5, 10.5, 30.0], "elements": "Si O O O O Si O Si O O O O O O O O Si O O O O Si Si O Si Si Si Si O O O O O O O O O Si O O O Si Si O O O Si O Si Si Si Si O O Si O O O O O O O Si Si O O Si Si O Si O O O O O O O Hf O O O O O O Hf Hf Hf Hf Hf Hf Hf O O Hf Hf Hf Hf Hf Hf Hf Hf Hf Hf O O O O O Hf O O O Hf O O Hf O O O O O O O O O O O O O Hf O O Hf O O O O O Hf O O O O O P O P Gd Gd Gd O O O O P O O O O O O P O O O O O Gd", "tags": "000001100110010111111111100010001000000110111110011101001001010011111110221112121112121112222121111112212212211121221112221222122211222211122112111111111111111111111111", "positions_angstrom": [[9.438, 1.567, 7.443], [3.667, 6.087, 7.603], [10.252, 8.343, 5.823], [7.912, 2.169, 7.596], [0.241, 3.894, 8.724], [8.092, 9.474, 14.365], [6.576, 2.905, 14.057], [0.986, 3.529, 7.351], [6.335, 0.138, 7.358], [5.615, 5.851, 14.212], [7.178, 0.984, 11.403], [3.45, 8.221, 9.126], [4.907, 9.695, 5.466], [1.322, 2.309, 10.799], [9.073, 8.654, 8.322], [5.92, 1.966, 16.4], [1.886, 3.072, 12.112], [8.808, 2.091, 12.982], [0.126, 5.024, 11.094], [6.344, 9.215, 10.303], [7.319, 8.072, 14.352], [5.797, 7.451, 14.024], [8.114, 3.42, 13.602], [3.267, 2.215, 12.615], [9.85, 4.78, 9.734], [6.342, 1.71, 7.713], [2.511, 9.424, 8.536], [1.383, 8.343, 6.026], [4.822, 8.29, 14.988], [2.467, 2.821, 7.473], [5.47, 8.047, 7.406], [5.261, 2.635, 6.897], [8.071, 4.694, 12.643], [9.355, 0.16, 6.663], [1.267, 4.969, 6.677], [10.402, 2.577, 6.587], [9.43, 6.233, 9.063], [3.481, 10.419, 5.878], [10.253, 1.352, 8.837], [1.7, 10.414, 9.459], [5.365, 6.803, 9.726], [2.72, 5.62, 6.356], [6.243, 1.485, 14.915], [8.341, 4.246, 10.07], [5.85, 1.418, 9.29], [5.538, 7.737, 12.385], [3.984, 0.776, 12.836], [7.583, 8.795, 6.078], [6.082, 9.27, 6.542], [6.015, 0.338, 10.508], [6.159, 7.664, 10.879], [9.659, 7.723, 9.49], [2.229, 6.995, 5.592], [9.783, 0.558, 11.015], [9.071, 9.065, 6.734], [2.196, 9.582, 5.307], [0.917, 3.246, 13.379], [1.453, 8.596, 7.632], [3.56, 4.339, 5.69], [7.517, 6.716, 10.999], [3.37, 10.364, 7.518], [10.512, 8.036, 10.734], [4.518, 7.212, 8.415], [3.714, 2.834, 6.376], [8.926, 3.758, 14.937], [2.627, 4.549, 11.947], [8.629, 0.764, 12.051], [7.426, 5.042, 11.163], [4.936, 0.969, 14.127], [0.637, 0.927, 10.194], [4.677, 0.354, 11.453], [3.457, 1.497, 5.447], [0.742, 9.317, 22.252], [4.247, 1.543, 22.46], [3.214, 5.511, 16.839], [9.93, 1.76, 16.759], [4.638, 3.048, 18.386], [7.745, 0.071, 23.84], [5.989, 3.058, 20.608], [7.741, 9.317, 22.253], [7.672, 2.833, 18.542], [7.445, 5.837, 19.813], [2.522, 2.779, 20.756], [5.993, 6.478, 24.271], [7.824, 3.957, 20.177], [4.245, 0.069, 23.839], [9.161, 1.488, 18.521], [7.655, 9.51, 20.085], [2.863, 6.653, 18.986], [2.493, 7.908, 22.736], [9.494, 2.661, 22.756], [9.492, 4.035, 24.225], [2.495, 1.221, 24.276], [9.159, 6.785, 19.115], [5.994, 7.908, 22.736], [0.893, 0.099, 20.371], [10.572, 2.724, 15.17], [5.858, 1.367, 18.493], [6.059, 6.9, 18.755], [4.093, 3.841, 20.108], [4.291, 9.448, 20.052], [7.743, 5.327, 23.85], [4.243, 5.328, 23.85], [5.97, 8.164, 20.587], [9.493, 6.476, 24.271], [5.992, 9.282, 24.203], [7.662, 8.126, 18.576], [2.491, 4.035, 24.225], [5.995, 2.66, 22.757], [1.507, -0.008, 11.778], [4.604, 5.69, 19.565], [9.945, 7.776, 17.342], [0.743, 5.327, 23.849], [4.381, 8.032, 18.351], [4.242, 4.068, 22.271], [0.744, 0.071, 23.839], [9.318, 0.17, 20.203], [5.942, 0.24, 20.25], [2.866, 7.911, 20.533], [0.742, 4.069, 22.269], [5.993, 4.036, 24.224], [7.744, 4.069, 22.27], [2.796, 0.149, 20.366], [0.744, 1.546, 22.46], [9.496, 9.28, 24.204], [2.492, 6.477, 24.269], [4.415, 0.022, 18.121], [4.244, 6.791, 22.454], [0.743, 6.79, 22.452], [9.494, 7.906, 22.736], [0.64, 1.814, 19.276], [9.389, 2.799, 20.709], [2.496, 2.66, 22.756], [9.495, 1.22, 24.278], [7.743, 6.79, 22.453], [7.746, 1.545, 22.461], [1.931, 5.914, 14.613], [7.593, 0.256, 18.306], [0.755, 3.652, 20.134], [5.996, 1.22, 24.278], [2.495, 9.282, 24.204], [6.449, 5.899, 17.165], [9.233, 7.985, 20.63], [4.239, 9.316, 22.251], [1.962, 9.358, 12.594], [2.059, 7.847, 17.353], [0.402, 9.944, 14.885], [5.27, 4.26, 16.547], [3.619, 9.215, 16.446], [4.658, 4.342, 12.896], [3.102, 10.026, 13.458], [1.318, 3.995, 16.134], [0.746, 9.564, 18.626], [2.231, 4.839, 19.48], [2.464, 4.904, 15.62], [8.552, 9.871, 12.882], [7.303, 0.277, 14.938], [2.415, 8.037, 12.066], [0.78, 7.098, 19.18], [9.506, 9.372, 15.237], [0.332, 0.832, 14.326], [0.724, 8.168, 18.029], [3.564, 4.01, 14.973], [0.853, 8.949, 13.693], [5.929, 4.516, 11.218], [9.751, 4.852, 19.368], [1.42, 9.82, 15.961], [1.143, 6.228, 12.457]]}, "run_times": ["melt and quench of 2 cells with the learned potential PET-MAD, 64 runs (168 atoms): 2,026 to 5,715 s each on 4 vCPUs (AMD EPYC, Intel Xeon).", "r²SCAN relaxation in VASP, 127 runs (168 atoms): 1,042 to 12,945 s each on 16 vCPUs (AMD EPYC, Intel Xeon).", "HSE06 single point in VASP, 4 runs (168 atoms): 2,112 to 3,821 s each on 16 vCPUs (AMD EPYC)."]}